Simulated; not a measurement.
{"material": "amorphous SiO₂/largely crystalline HfO₂ with an oxide layer of 75% Y and 25% Ta", "family": "dipole layers between amorphous silica and largely crystalline hafnia", "design": {"dopant": "Y", "codopant": "Ta", "share": 25}, "added_cations_1e14_per_cm2": {"Ta": 1.81, "Y": 5.44}, "method": "Learned potentials made this structure. NEP89 quenched the two films, and PET-MAD relaxed them, and then, with every mass set to 25 u, melted the middle of the stack at 5000 K, held it at 3200 K for 4.5 ps, cooled it to 1400 K in 9 ps and then to 100 K, and relaxed it. r²SCAN at 500 eV (PAW, Γ point, dipole correction) then relaxed it for up to 12 steps, towards 0.12 eV/Å. Atoms tagged 0 stayed where the potentials put them, and those tagged 2 moved as one body. The undoped stacks' and crystalline oxides' values were calculated beforehand in the DFT code, with the same PAW files. A threshold shift is the vacuum step of a blank, which is the same stack with a layer of HfO₂, less this stack's.", "check_against_measurements": "This method missed its check: for six elements, differences between mean shifts were 0.32 V off, where 0.25 was allowed and predicting no change gives 0.44. That supports a large change's direction, and not its size. The other quantities are unchecked. Measured with Y alone, in other stacks: −0.14 V for 0.1 nm of its oxide, and −0.22 V for 0.7 nm (Zheng et al., IEEE Transactions on Electron Devices, 2022).", "limits": "There is no silicon channel, gate metal or fixed charge, and the layer was put at the interface by hand. The potentials have no explicit long-range electrostatics. PET-MAD's energies favour large dipoles more than r²SCAN's do, so it probably exaggerates differences between layers. The slab's free faces can set its gap. The melt's height is fixed by an assumed volume for each oxide, which the added thickness mostly repeats.", "note": "This is one small glass. Its step scatters from glass to glass by 0.6 to 1.2 V, depending on the layer, so only the mean of many is a prediction. A state's shares are as the DFT code divides it among the atoms, and another division would give other shares.", "zero_of_the_shifts": "The blank only adds HfO₂ to HfO₂, which should shift nothing, yet its vacuum step lies 0.26 ± 0.05 V from that of the stack with no layer, for an unknown cause. So the zero of these shifts is unsure by about that much, and those from the blank were mostly more negative than the measured ones. This layer's mean shift is negative from the blank and positive from the stack with no layer, so the calculation doesn't show which way it moves a threshold.", "threshold_shift_of_all_cells_V": {"mean": -0.205, "standard_error": 0.072, "cells": 128, "mean_from_the_stack_with_no_layer": 0.06}, "r2SCAN": {"vacuum_step_hafnia_less_silica_eV": -0.613, "slab_gap_eV": 3.977, "highest_filled_state_shares": {"O": 0.96, "Si": 0.0, "Hf": 0.04, "Y": 0.01, "Ta": 0.0}, "lowest_empty_state_shares": {"O": 0.45, "Si": 0.0, "Hf": 0.54, "Y": 0.0, "Ta": 0.0}, "threshold_shift_V": -0.936, "largest_force_left_eV_per_angstrom": 0.095, "dopants": {"Ta": {"effective_coordination_number": 3.93, "oxygen_bond_angstrom": 1.859, "share_of_its_oxygens_on_Si": 0.12, "share_of_its_oxygens_on_Hf": 0.38}, "Y": {"effective_coordination_number": 5.57, "oxygen_bond_angstrom": 2.272, "share_of_its_oxygens_on_Si": 0.29, "share_of_its_oxygens_on_Hf": 0.58}}, "Si_O_Si_bridges": 45, "oxygens_on_one_Si": 6, "O_O_bonds": 0}, "structure_from_the_learned_potentials": {"cell_angstrom": [10.5, 10.5, 29.0], "elements": "O O Si O O O O O O O Si O O O Si Si O O Si Si O O Si Si O O Si O Si Si O Si Si Si Si Si O Si Si O Si O Si O O O O O Si O O O O O O Si O O O O O O O Si O O Si O O O O O Hf O O Hf O O O O O Hf Hf Hf O Hf O O O O Hf O O O Hf O O Hf Hf O O O O O O O Hf O O O Hf Hf Hf O O O O O O O O Hf O O O Hf Hf Hf O Hf O Hf O O Hf O O O O Hf Hf Hf O O Y O O O Ta Ta Y O O O O O Y Y O Y O Y O O O O", "tags": "0101110100101101000010010111110001110000000001010000111101111101111110002112122122111122222122111122112112122111211221212211211212222112112212211111111111111111111111", "positions_angstrom": [[8.918, 8.432, 8.254], [3.146, 10.437, 12.106], [9.775, 1.052, 7.02], [7.922, 10.24, 10.011], [9.77, 8.355, 10.658], [5.53, 0.658, 10.954], [4.837, 8.443, 7.852], [8.266, 5.527, 14.406], [6.283, 1.078, 8.468], [0.777, 1.049, 6.433], [6.467, 7.92, 11.954], [5.702, 6.305, 5.423], [0.72, 0.336, 10.981], [5.021, 6.353, 9.784], [7.134, 6.383, 6.296], [1.51, 10.154, 12.249], [3.78, 4.45, 5.168], [2.109, 9.531, 5.308], [1.842, 8.138, 6.149], [5.511, 2.351, 7.822], [7.176, 8.487, 13.252], [2.535, 3.349, 7.122], [4.111, 5.93, 5.819], [8.692, 3.458, 10.347], [6.579, 3.515, 7.599], [1.194, 0.314, 13.657], [0.405, 1.463, 9.868], [3.344, 5.992, 11.63], [0.207, 7.441, 11.579], [8.462, 8.71, 9.799], [4.159, 5.885, 7.443], [8.142, 3.76, 7.321], [2.794, 3.078, 8.691], [1.104, 4.129, 13.793], [2.073, 5.199, 11.01], [9.036, 5.151, 12.997], [8.94, 2.442, 6.721], [2.239, 0.499, 6.006], [9.228, 8.556, 6.663], [8.087, 7.658, 5.894], [5.133, 6.892, 8.286], [8.111, 5.044, 6.296], [3.501, 2.99, 5.858], [4.367, 2.756, 8.891], [4.866, 2.257, 6.348], [10.129, 2.72, 10.557], [2.849, 6.98, 5.5], [5.053, 4.064, 11.487], [3.508, 9.333, 8.181], [3.264, 0.193, 7.287], [6.653, 6.576, 7.838], [2.259, 8.384, 7.718], [7.29, 7.848, 10.526], [1.605, 4.264, 12.258], [5.739, 7.531, 16.237], [4.353, 10.023, 11.115], [0.204, 7.961, 6.206], [2.43, 4.354, 9.672], [7.512, 2.33, 10.472], [5.97, 6.369, 12.22], [5.065, 8.696, 11.639], [1.085, 5.433, 14.795], [8.663, 4.085, 8.832], [6.836, 0.93, 9.997], [3.578, 9.746, 9.714], [8.515, 4.583, 11.539], [4.875, 5.682, 11.241], [1.827, 1.904, 9.23], [9.891, 6.514, 12.673], [9.102, 10.183, 6.411], [2.8, 1.732, 5.075], [9.939, 0.973, 8.64], [10.379, 8.033, 23.498], [5.261, 0.552, 20.23], [4.727, 4.609, 14.421], [6.878, 2.785, 23.501], [1.82, 5.064, 20.054], [1.631, 4.078, 23.872], [3.378, 1.31, 22.111], [7.649, 5.803, 17.601], [10.377, 9.285, 21.914], [3.378, 2.784, 23.498], [3.198, 1.206, 19.018], [10.134, 7.344, 19.925], [3.506, 9.646, 18.539], [3.927, 8.376, 16.682], [8.629, 1.64, 23.925], [3.378, 6.561, 22.113], [6.88, 6.56, 22.112], [8.627, 9.328, 23.873], [8.629, 5.448, 22.4], [3.115, 6.906, 15.657], [10.379, 6.562, 22.109], [1.627, 1.638, 23.923], [10.407, 1.098, 19.72], [8.31, 8.15, 19.453], [3.546, 6.984, 18.399], [0.596, 4.207, 18.689], [3.379, 8.034, 23.5], [5.128, 1.638, 23.924], [1.522, 7.911, 20.174], [1.43, 2.293, 18.818], [10.378, 1.311, 22.112], [4.273, 2.948, 19.502], [9.511, 2.924, 19.287], [5.129, 6.888, 23.925], [3.036, 4.97, 15.739], [6.878, 9.284, 21.916], [10.378, 4.035, 21.918], [5.036, 5.705, 20.285], [6.945, 6.43, 19.521], [6.932, 9.736, 19.492], [6.88, 8.033, 23.499], [9.77, 4.087, 16.923], [3.627, 1.527, 17.12], [5.124, 4.079, 23.873], [8.625, 4.08, 23.875], [7.406, 0.71, 15.212], [6.879, 1.311, 22.113], [2.122, 4.544, 17.462], [8.631, 6.888, 23.925], [5.128, 0.198, 22.4], [10.49, 6.319, 18.277], [4.61, 4.817, 17.115], [3.378, 4.034, 21.915], [3.66, 4.997, 18.956], [6.101, 2.589, 20.222], [1.627, 0.198, 22.397], [6.782, 4.307, 19.406], [5.128, 5.448, 22.4], [5.128, 9.328, 23.873], [8.627, 0.199, 22.4], [6.878, 4.033, 21.917], [8.747, 5.808, 20.34], [3.437, 8.257, 19.934], [1.626, 9.329, 23.871], [7.116, 3.265, 16.295], [8.574, 0.323, 20.313], [3.379, 9.283, 21.915], [10.379, 2.784, 23.501], [8.045, 3.688, 18.016], [1.628, 5.448, 22.4], [1.627, 6.888, 23.925], [6.697, 9.929, 17.588], [9.87, 6.167, 16.135], [9.982, 3.829, 13.574], [1.899, 9.52, 16.224], [2.122, 3.19, 14.64], [5.365, 3.291, 13.233], [0.09, 9.875, 16.498], [5.852, 1.26, 16.643], [10.248, 1.049, 15.874], [5.691, 8.131, 19.725], [6.967, 1.924, 18.609], [4.608, 1.807, 13.978], [0.974, 6.333, 10.667], [8.672, 2.38, 14.962], [2.838, 0.885, 15.001], [10.356, 10.125, 18.332], [6.317, 5.495, 15.808], [7.138, 3.125, 13.48], [7.041, 9.097, 15.323], [1.213, 8.53, 12.255], [9.398, 8.485, 15.951], [4.647, 9.94, 15.609], [1.698, 0.354, 20.326]]}, "structure_after_r2SCAN": {"cell_angstrom": [10.5, 10.5, 29.0], "elements": "O O Si O O O O O O O Si O O O Si Si O O Si Si O O Si Si O O Si O Si Si O Si Si Si Si Si O Si Si O Si O Si O O O O O Si O O O O O O Si O O O O O O O Si O O Si O O O O O Hf O O Hf O O O O O Hf Hf Hf O Hf O O O O Hf O O O Hf O O Hf Hf O O O O O O O Hf O O O Hf Hf Hf O O O O O O O O Hf O O O Hf Hf Hf O Hf O Hf O O Hf O O O O Hf Hf Hf O O Y O O O Ta Ta Y O O O O O Y Y O Y O Y O O O O", "tags": "0101110100101101000010010111110001110000000001010000111101111101111110002112122122111122222122111122112112122111211221212211211212222112112212211111111111111111111111", "positions_angstrom": [[8.918, 8.432, 8.254], [3.126, 10.474, 12.149], [9.775, 1.052, 7.02], [7.897, 10.245, 10.035], [9.731, 8.38, 10.654], [5.49, 0.724, 10.951], [4.837, 8.443, 7.852], [8.377, 5.592, 14.158], [6.283, 1.078, 8.468], [0.777, 1.049, 6.433], [6.484, 7.908, 11.818], [5.702, 6.305, 5.423], [0.715, 0.336, 10.98], [4.942, 6.439, 9.786], [7.134, 6.383, 6.296], [1.478, 10.118, 12.231], [3.78, 4.45, 5.168], [2.109, 9.531, 5.308], [1.842, 8.138, 6.149], [5.511, 2.351, 7.822], [7.403, 8.452, 12.963], [2.535, 3.349, 7.122], [4.111, 5.93, 5.819], [8.677, 3.447, 10.317], [6.579, 3.515, 7.599], [1.079, 0.166, 13.676], [0.395, 1.462, 9.872], [3.35, 5.927, 11.635], [0.277, 7.456, 11.431], [8.434, 8.716, 9.774], [4.159, 5.885, 7.443], [8.142, 3.76, 7.321], [2.794, 3.078, 8.691], [1.228, 4.088, 13.506], [2.104, 5.256, 10.84], [9.15, 5.157, 12.814], [8.94, 2.442, 6.721], [2.239, 0.499, 6.006], [9.228, 8.556, 6.663], [8.087, 7.658, 5.894], [5.133, 6.892, 8.286], [8.111, 5.044, 6.296], [3.501, 2.99, 5.858], [4.367, 2.756, 8.891], [4.866, 2.257, 6.348], [10.075, 2.668, 10.578], [2.849, 6.98, 5.5], [5.153, 4.07, 11.231], [3.508, 9.333, 8.181], [3.264, 0.193, 7.287], [6.653, 6.576, 7.838], [2.259, 8.384, 7.718], [7.215, 7.822, 10.343], [1.544, 4.211, 11.926], [6.028, 7.48, 15.935], [4.336, 10.054, 11.125], [0.204, 7.961, 6.206], [2.477, 4.447, 9.504], [7.475, 2.342, 10.459], [5.963, 6.39, 12.162], [5.091, 8.751, 11.634], [1.316, 5.394, 14.467], [8.663, 4.085, 8.832], [6.817, 0.934, 9.994], [3.563, 9.766, 9.722], [8.548, 4.666, 11.383], [4.88, 5.669, 11.199], [1.819, 1.939, 9.274], [10.066, 6.473, 12.513], [9.102, 10.183, 6.411], [2.8, 1.732, 5.075], [9.939, 0.973, 8.64], [10.685, 8.016, 22.964], [5.544, 0.528, 19.721], [4.966, 4.444, 14.035], [7.185, 2.768, 22.966], [2.102, 5.023, 19.6], [1.938, 4.061, 23.338], [3.685, 1.293, 21.577], [7.98, 5.765, 17.111], [10.683, 9.267, 21.38], [3.685, 2.767, 22.964], [3.511, 1.128, 18.588], [10.452, 7.376, 19.425], [3.821, 9.572, 18.11], [4.18, 8.277, 16.255], [8.935, 1.622, 23.391], [3.685, 6.544, 21.579], [7.186, 6.543, 21.578], [8.934, 9.311, 23.338], [8.935, 5.43, 21.866], [3.494, 6.784, 15.152], [10.686, 6.545, 21.575], [1.934, 1.62, 23.389], [10.707, 0.972, 19.138], [8.578, 8.12, 18.932], [3.789, 6.902, 17.911], [0.868, 4.124, 18.265], [3.685, 8.017, 22.966], [5.435, 1.621, 23.39], [1.844, 7.848, 19.739], [1.727, 2.231, 18.351], [10.684, 1.294, 21.578], [4.565, 2.895, 19.021], [9.79, 2.818, 18.818], [5.436, 6.871, 23.39], [3.276, 4.874, 15.314], [7.184, 9.266, 21.382], [10.684, 4.018, 21.384], [5.318, 5.702, 19.768], [7.253, 6.407, 19.011], [7.225, 9.689, 19.014], [7.186, 8.016, 22.965], [10.075, 4.06, 16.53], [3.89, 1.457, 16.68], [5.431, 4.061, 23.339], [8.932, 4.063, 23.34], [7.646, 0.61, 14.716], [7.185, 1.294, 21.579], [2.384, 4.477, 17.038], [8.937, 6.87, 23.391], [5.435, 0.18, 21.866], [10.828, 6.321, 17.823], [4.856, 4.696, 16.689], [3.685, 4.017, 21.38], [3.924, 4.907, 18.514], [6.397, 2.567, 19.729], [1.934, 0.181, 21.863], [7.048, 4.283, 18.898], [5.435, 5.431, 21.866], [5.434, 9.311, 23.339], [8.934, 0.182, 21.865], [7.185, 4.016, 21.382], [9.063, 5.781, 19.805], [3.757, 8.142, 19.47], [1.933, 9.311, 23.336], [7.418, 3.175, 15.857], [8.882, 0.268, 19.785], [3.685, 9.265, 21.381], [10.685, 2.767, 22.966], [8.344, 3.623, 17.563], [1.934, 5.431, 21.866], [1.934, 6.87, 23.391], [6.997, 9.927, 17.119], [10.042, 6.149, 15.81], [10.084, 3.841, 13.372], [2.207, 9.425, 15.827], [2.285, 3.095, 14.22], [5.611, 3.131, 12.88], [0.383, 9.808, 16.05], [6.113, 1.223, 16.154], [10.38, 1.068, 15.893], [5.987, 8.093, 19.223], [7.258, 1.88, 18.145], [4.914, 1.689, 13.764], [1.078, 6.443, 10.444], [8.963, 2.203, 14.597], [3.133, 0.761, 14.682], [10.728, 9.8, 17.921], [6.502, 5.443, 15.422], [7.376, 3.086, 13.165], [7.366, 9.008, 15.04], [1.302, 8.507, 12.115], [9.663, 8.455, 15.52], [4.899, 9.854, 15.208], [1.985, 0.291, 19.808]]}, "run_times": ["melt and quench of 2 cells with the learned potential PET-MAD, 64 runs (166 atoms): 3,038 to 5,411 s each on 4 vCPUs (AMD EPYC).", "r²SCAN relaxation, 128 runs (166 atoms): 117 to 782 s each on 16 vCPUs (AMD EPYC, Intel Xeon).", "HSE06 single point, 4 runs (166 atoms): 373 to 841 s each on 16 vCPUs (AMD EPYC, Intel Xeon)."]}